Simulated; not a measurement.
{"formula": "KCN", "space_group": "Pmmn", "property": "the elastic constants, and the bulk, shear and Young's moduli", "method": {"name": "small strains, starting from the crystal as relaxed in vdW-DF-cx", "program": "VASP 6.6.1", "run_in": "vdW-DF-cx", "as_run": ["VASP strained the relaxed crystal, in vdW-DF-cx."], "by_quantity": ["bulk modulus: vdW-DF-cx, Hill's mean", "elastic constant C₁₁, elastic constant C₁₂, elastic constant C₁₃, elastic constant C₃₃, elastic constant C₄₄, elastic constant C₆₆: vdW-DF-cx; in the model cell's axes, which needn't be the real crystal's"], "in_general": "The cell is strained slightly along each independent direction, its atoms are relaxed, and the elastic constants are read from the stresses, in the ground state's own method and magnetic order. The moduli are Hill's means for a dense polycrystal at 0 K. They say how a perfect crystal gives at first, and nothing of when it yields or breaks. Our DFT code, VASP or ABINIT gives the forces and stresses, and our own scripts fit the constants to them. Outside our DFT code they also relax the atoms, and they correct VASP's stress for its cutoff.", "caveats": ["At room temperature it is cubic, with its CN ions oriented at random. This is the ordered orthorhombic form that it takes when cold."]}, "notes": ["VASP strained the relaxed crystal, in vdW-DF-cx."], "caution": "Some of these results are doubtful; see the notes after them.", "values": {"bulk_modulus_in_GPa": 15, "shear_modulus_in_GPa": 6, "Young's_modulus_in_GPa": 15}, "structure": {"origin_choice": 2, "cell": {"a": 4.191, "b": 6.112, "c": 5.32}, "sites": [["K", "2a", 0.25, 0.25, 0.2262], ["C", "2b", 0.25, 0.75, 0.3602], ["N", "2b", 0.25, 0.75, 0.1385]], "relaxed_in": "vdW-DF-cx", "starting_structure": "a calculated one from the Materials Cloud three-dimensional crystals database, as copied in the data set Massive Atomic Diversity"}, "notes_on_the_results": {"notes": ["Elastic constants in GPa (atoms relaxed under strains of about 1%, x along a and y in the plane of a and b): C₁₁ = 25.4, C₁₂ = 2.4, C₁₃ = 18.0, C₂₂ = 31.7, C₂₃ = 4.3, C₃₃ = 38.1, C₄₄ = 2.5, C₅₅ = 4.0, C₆₆ = 4.1.", "A polycrystal, by Hill's mean: bulk modulus 15.5 GPa, shear modulus 5.6 GPa, Young's modulus 15.1 GPa, Poisson's ratio 0.34. The crystal is so anisotropic that the mean is only a rough guide, since Reuss's and Voigt's bounds put the shear modulus between 4.5 and 6.8 GPa."]}, "run_times": {"this_calculation": ["The learned potential PET-OMat, finite-difference Hessian to precondition DFT's relaxation, 7 runs (6 atoms): 7 to 9 s each on 4 vCPUs (AMD EPYC), summing to 52 s.", "VASP, vdW-DF-cx relaxation in a fixed cell for the elastic constants, 7 runs (6 atoms, 144 k-points): from 48 s (2 steps) to 3.4 min (4 steps) on 16 vCPUs, summing to 13 min.", "Together these used 3.4 vCPU-hours."]}}